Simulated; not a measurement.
{"formula": "NaYSiS4", "space_group": "P2_1/m", "property": "spin–orbit splittings at the band edges", "method": {"name": "r²SCAN with spin–orbit coupling", "program": "dft", "known_error": "In our tests on 11 semiconductors with no atom heavier than tellurium, r²SCAN's split-off energies were typically 5% under the measured ones (in Carrier and Wei, arXiv:cond-mat/0403409), while its gaps are usually too narrow, and its spin splittings have had only one test against measurement (Sakano et al., arXiv:1205.3005)."}, "notes": ["The bands, and so the gap, were made self-consistent with spin–orbit coupling, with no atom moved.", "The crystal has an inversion, which with time reversal keeps every level twofold, so no band's spins are split.", "Coordinates of k are in the reciprocal axes of the conventional cell.", "The remaining notes are on the crystal's structure and ground state.", "The gap in r²SCAN is typically 20 to 30% too narrow, by our tests."], "structure": {"cell": {"a": 6.378, "b": 6.563, "c": 7.853, "beta": 106.08}, "sites": [["Na", "2e", 0.2455, 0.25, 0.437], ["Y", "2e", 0.2751, 0.25, 0.9453], ["Si", "2e", 0.7355, 0.25, 0.8128], ["S", "2e", 0.9205, 0.25, 0.0819], ["S", "2e", 0.9367, 0.25, 0.6439], ["S", "4f", 0.4878, 0.5012, 0.232]], "relaxed_in": "r²SCAN", "starting_structure": "a calculated one from the Alexandria database"}, "values": {"r²SCAN_gap_without_the_coupling_eV": 2.78, "r²SCAN_gap_with_the_coupling_eV": 2.78, "valence_top_at": "Γ", "conduction_bottom_at": "zone-boundary point k = (0.5, 0, 0)", "valence_spin_splitting_meV": 0, "valence_spin_splitting_coefficient_α_eV_Å": 0, "conduction_spin_splitting_meV": 0, "conduction_spin_splitting_coefficient_α_eV_Å": 0}, "ground_state": {"method": "r²SCAN", "program": "dft", "energy_above_hull_meV_per_atom": 11, "magnetic_order": "none"}, "notes_on_the_results": {"notes": ["Without the coupling, neither edge is a threefold level that lies clear of the other bands, so no split-off energy is given.", "The remaining notes are on the crystal's structure and ground state.", "The crystal lies 11 meV per atom above another structure of this formula, one built by analogy with a form of KYSiS₄, in space group P2_1."]}, "run_times": {"this_property": ["r²SCAN+SOC single point with band energies (14 atoms, 30 k-points, with a search for the band edges over many further k-points): 15 s on 16 vCPUs (Intel Xeon)."]}}